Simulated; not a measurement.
{"formula": "SrRuO3", "space_group": "P6_3mc", "property": "band gap", "method": {"name": "HSE06, without phonons or spin–orbit coupling", "program": "dft", "known_error": "In our one test on a magnet of a 4d or 5d metal HSE06's gap was about 2 eV wider than the measured one, and in 44 magnetic insulators of 3d metals it missed by 0.7 eV on average."}, "notes": ["Whether the gap is direct is judged in the zone of the magnetic cell, which is twice as large as the crystal's primitive cell and folds its bands.", "An atomic sphere holds only a third to three quarters of a 4d or 5d ion's spin.", "The remaining notes are on the crystal's structure and ground state.", "r²SCAN can choose the wrong magnetic order, or give one to a crystal that really has none."], "caution": "Some of these results are doubtful; see the notes after them.", "structure": {"cell": {"a": 5.564, "c": 5.112}, "sites": [["Sr", "2b", "1/3", "2/3", 0], ["Ru", "2a", 0, 0, 0.1319], ["O", "6c", 0.1584, 0.8416, 0.3783]], "relaxed_in": "r²SCAN", "starting_structure": "a calculated one from the Alexandria database"}, "values": {"band_gap_eV": 1.3, "gap_type": "indirect", "least_direct_gap_eV": 1.63, "sizes_of_the_largest_moments_within_atomic_spheres_μB": {"Ru": 0.83, "O": 0.11}}, "measured": ["Measured on SrRuO3 (phase not stated): band gap 0 eV (metallic, no gap).", "Measured on SrRuO3 (Pnma): band gap 0 eV (a metal, no gap).", "Measured on SrRuO3 (Pnma): ordered moment 1.4 μB (for Ru, neutron powder diffraction).", "Measured on SrRuO3 (Pnma): ordered moment 1.4 μB (for Ru, at a low temperature, by neutron diffraction, on a powder).", "Measured on SrRuO3 (perovskite, Pnma): ordered moment 1.4 μB (for Ru, neutron diffraction)."], "ground_state": {"method": "r²SCAN", "program": "dft", "energy_above_hull_meV_per_atom": 95, "band_gap_eV": 0.18, "magnetic_order": "antiferromagnetic"}, "notes_on_the_results": {"notes": ["HSE06's state is the lower of two that were found with the d or f orbitals filled differently, by 15 meV per atom.", "HSE06 can hold up moments and open a false gap in a compound of a 4d or 5d metal that is really a metal, as many ruthenates and molybdates are.", "The remaining notes are on the crystal's structure and ground state.", "The crystal lies 95 meV per atom above another structure of this formula, one from the Materials Project in space group Pnma.", "In its magnetic order, a distortion shifts atoms by up to 0.07 Å, which is averaged out in the structure that is given.", "The ground state leaves out spin–orbit coupling, which is strong on Ru, and can change or remove the moments, and with them the order and any gap."]}, "run_times": {"this_property": ["HSE06 single point with band energies (20 atoms, 36 k-points, bands at 4 k-points, spin-polarised): 92 s on 16 vCPUs (AMD EPYC).", "PBEsol+U single point, 2 runs (20 atoms, 9 k-points, spin-polarised): 9 to 10 s each on 4 vCPUs (AMD EPYC).", "PBEsol+U search for the lowest filling of the orbitals (20 atoms, 9 k-points, spin-polarised, light settings): 45 s on 4 vCPUs (AMD EPYC).", "PBEsol+U single point, 3 runs (20 atoms, 9 k-points, spin-polarised): 10 to 22 s each on 4 vCPUs (AMD EPYC), summing to 44 s.", "HSE06 single point with band energies, 2 runs (20 atoms, 36 k-points, spin-polarised): 6.7 min (bands at 4 k-points) and 6.7 min (bands at 9 k-points) on 16 vCPUs (AMD EPYC).", "Together these used 4.1 vCPU-hours."]}}